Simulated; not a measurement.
{"formula": "RuIr3", "space_group": "I4/mmm", "property": "electric field gradients and quadrupole couplings", "method": {"name": "r²SCAN", "program": "dft", "known_error": "In our tests on 74 crystals, 83 quadrupole couplings of various elements lay typically 10% from the measured ones, and within 25% four times in five, though small ones can be far off."}, "notes": ["Spin–orbit coupling is left out, which can move the gradients at and beside Ir. In our tests it moved some heavy elements' by next to nothing, and Bi's in Bi₂Se₃ by over half."], "caution": "Some of these results are doubtful; see the notes after them.", "structure": {"cell": {"a": 3.826, "c": 7.658}, "sites": [["Ru", "2a", 0, 0, 0], ["Ir", "2b", 0, 0, 0.5], ["Ir", "4d", 0, 0.5, 0.25]], "relaxed_in": "r²SCAN", "starting_structure": "a calculated one from the Materials Project"}, "values": {"sites": null}, "ground_state": {"method": "r²SCAN", "program": "dft", "energy_above_hull_meV_per_atom": 4, "magnetic_order": "none"}, "notes_on_the_results": {"notes": ["The gradients are for atoms at rest. Vzz is the tensor's principal value of largest size, in 10²¹ V/m², and η its asymmetry. C_Q is the size of eQVzz/h, for ¹⁹¹Ir, which has spin 3/2 and Q = +816 mb (Stone, IAEA, INDC(NDS)-0833, 2021). A site's number counts its element's sites in the structure's order. None is given as a value, since a gradient at Ir didn't settle.", "At Ir1, Vzz = −0.21 along c and η = 0, so ¹⁹¹Ir has C_Q = 4.19 MHz and its NQR line at 2.09 MHz.", "The gradient at Ir2 didn't settle, since its Vzz of about +0.04 changes by 0.04 on a coarser mesh of k-points.", "By Löwdin's projections, Ir1's d orbitals hold 7.83 electrons, and dxy + dx²−y² − (dxz + dyz)/2 − dz² is +0.02, with z along the axis of Vzz. These counts move charge from anions to cations, so they compare only between sites with like neighbours, and to about 0.03 electron. A positive imbalance makes Vzz more positive, but uneven p orbitals, which aren't counted, often outweigh it.", "Vzz at other sites: Ru −0.01.", "At another element's site that isn't called unsure, a coarser mesh of k-points may change the gradient by up to a quarter, or by 0.04 × 10²¹ V/m² where it is small."]}, "run_times": {"this_property": ["r²SCAN single point with electric field gradients (4 atoms, 18,000 k-points, 800 eV cutoff): 58 s on 16 vCPUs (AMD EPYC).", "r²SCAN single point with electric field gradients (4 atoms, 6,615 k-points, 800 eV cutoff): 58 s on 4 vCPUs (AMD EPYC).", "r²SCAN single point (4 atoms, 3,456 k-points): 19 s on 4 vCPUs (AMD EPYC).", "Together these used 21 vCPU-minutes."]}}